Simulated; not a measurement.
{"formula": "RaSr3Mn4O12", "space_group": "P-6m2", "property": "band gap", "method": {"name": "HSE06, without phonons or spin–orbit coupling, but for the values that name the coupling", "program": "dft", "known_error": "In our tests on 44 magnetic insulators of 3d metals, HSE06 missed the measured gap, mostly an edge of absorption, by 0.7 eV on average, and was usually too wide."}, "notes": ["Excitations within a partly filled d shell can absorb light far below this gap.", "That is with the moments along c, and is only an estimate, since a magnet's band edges may be other states in the two methods.", "The remaining notes are on the crystal's structure and ground state.", "Nearly all the compounds of Ra from which the hull is built are copies of like elements' compounds, so a missing competing phase is likelier than usual.", "r²SCAN+U can choose the wrong magnetic order, or give one to a crystal that really has none."], "values": {"band_gap_eV": 3.46, "gap_type": "direct", "valence_top_at": "Γ", "conduction_bottom_at": "Γ", "least_direct_gap_eV": 3.46, "band_gap_with_spin_orbit_eV": 3.38, "sizes_of_the_largest_moments_within_atomic_spheres_μB": {"Mn": 2.59}}, "structure": {"cell": {"a": 5.534, "c": 9.176}, "sites": [["Ra", "1a", 0, 0, 0], ["Sr", "1d", "1/3", "2/3", 0.5], ["Sr", "2i", "2/3", "1/3", 0.2684], ["Mn", "2g", 0, 0, 0.3637], ["Mn", "2h", "1/3", "2/3", 0.1382], ["O", "3j", 0.4808, 0.5192, 0], ["O", "3k", 0.8492, 0.1508, 0.5], ["O", "6n", 0.1693, 0.8307, 0.2572]], "relaxed_in": "r²SCAN+U (U = 1.7 eV on Mn)", "starting_structure": "a guess, made by putting other elements into another crystal's structure, with its cell estimated from like compounds, by learned potentials and a fit to DFT's volumes"}, "ground_state": {"method": "r²SCAN+U", "program": "dft", "energy_above_hull_meV_per_atom": 41, "band_gap_eV": 2.29, "band_gap_with_spin_orbit_eV": 2.21, "magnetic_order": "antiferromagnetic"}, "notes_on_the_results": {"notes": ["The gap with spin–orbit coupling is HSE06's, less the 0.08 eV that the coupling takes from the gap in r²SCAN+U on this structure."]}, "run_times": {"this_property": ["HSE06 single point with band energies (20 atoms, 48 k-points, bands at 4 k-points, spin-polarised): 97 s on 32 vCPUs (Intel Xeon)."]}}